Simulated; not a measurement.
{"series": "Capture at the levels of B_C–S_C in diamond", "what_changes": "the charge", "about": "These values are gathered from the members' own records, and the series may have further members that aren't given here. A pair of members is compared in the methods that have both. The methods disagree on it if two put it in opposite orders, each by more than any stated margin, and it's otherwise too close to tell if one is within that margin. Signs are counted likewise. A percentage is null where the mean size is within the margin. Agreement between methods doesn't show that they're right.", "quantities": [{"quantity": "the level above the valence band, in eV", "methods_and_checks": ["DFT, in supercells of 120 to 224 sites, with the screened hybrid HSE06, r²SCAN with 1/ε∞ of exact exchange (DD-r²SCAN), the middle-range hybrid HISS and plain r²SCAN. Each has its own band edges and its own curves, along the line between the two charges' minima. A small v is a vacancy. HSE06's levels passed their lab check, missing 55 measured ones, mostly in Si, Ge and GaN, by 0.13 eV on average (10% of the gap), while HISS's and r²SCAN's failed it. HSE06's differences within a host missed by 0.14 eV, nearly their own mean size, its only three in oxides were about 0.4 eV too shallow, and no gate oxide or silicon nitride was checked."], "members": [{"member": "(+1/0)", "HSE06": 3.8, "DD-r²SCAN": 3.88, "HISS": 4.26, "r²SCAN": 3.17}, {"member": "(0/-1)", "HSE06": 4.8, "DD-r²SCAN": 5.03, "HISS": 5.37, "r²SCAN": 4.28}], "agreement": {"margin": 0.03, "all methods": {"on_each_member's_sign": {"disagree": 0}, "on_each_pair's_order": {"disagree": 0}}, "DD-r²SCAN against HSE06": {"on_each_member's_sign": {"disagree": 0}, "on_each_pair's_order": {"disagree": 0}, "mean_difference": 0.155, "mean_absolute_difference_as_percent_of_the_mean_size": 3.6, "mean_absolute_difference_in_changes_between_members_as_percent_of_their_mean_size": 15.0}, "HISS against HSE06": {"on_each_member's_sign": {"disagree": 0}, "on_each_pair's_order": {"disagree": 0}, "mean_difference": 0.515, "mean_absolute_difference_as_percent_of_the_mean_size": 12.0, "mean_absolute_difference_in_changes_between_members_as_percent_of_their_mean_size": 11.0}, "r²SCAN against HSE06": {"on_each_member's_sign": {"disagree": 0}, "on_each_pair's_order": {"disagree": 0}, "mean_difference": -0.575, "mean_absolute_difference_as_percent_of_the_mean_size": 13.4, "mean_absolute_difference_in_changes_between_members_as_percent_of_their_mean_size": 11.0}}}, {"quantity": "the mean of the two charges' relaxation energies, in eV", "methods_and_checks": ["DFT, in supercells of 120 to 224 sites, with the screened hybrid HSE06, r²SCAN with 1/ε∞ of exact exchange (DD-r²SCAN), the middle-range hybrid HISS and plain r²SCAN. Each has its own band edges and its own curves, along the line between the two charges' minima. A small v is a vacancy. These missed their lab check: 20 in HSE06, mostly in GaN, were too large by 0.17 eV on average (53% of their mean), as an offset and not a factor, though changes within a host were good to 28%."], "members": [{"member": "(+1/0)", "HSE06": 0.42, "DD-r²SCAN": 0.38, "HISS": 0.5, "r²SCAN": 0.31}, {"member": "(0/-1)", "HSE06": 0.47, "DD-r²SCAN": 0.5, "HISS": 0.52, "r²SCAN": 0.38}], "agreement": {"margin": 0.03, "all methods": {"on_each_member's_sign": {"disagree": 0}, "on_each_pair's_order": {"agree": 0, "disagree": 0}}, "DD-r²SCAN against HSE06": {"on_each_member's_sign": {"disagree": 0}, "on_each_pair's_order": {"disagree": 0}, "mean_difference": -0.005, "mean_absolute_difference_as_percent_of_the_mean_size": 7.9, "mean_absolute_difference_in_changes_between_members_as_percent_of_their_mean_size": 140.0}, "HISS against HSE06": {"on_each_member's_sign": {"disagree": 0}, "on_each_pair's_order": {"agree": 0, "disagree": 0}, "mean_difference": 0.065, "mean_absolute_difference_as_percent_of_the_mean_size": 14.6, "mean_absolute_difference_in_changes_between_members_as_percent_of_their_mean_size": 60.0}, "r²SCAN against HSE06": {"on_each_member's_sign": {"disagree": 0}, "on_each_pair's_order": {"disagree": 0}, "mean_difference": -0.1, "mean_absolute_difference_as_percent_of_the_mean_size": 22.5, "mean_absolute_difference_in_changes_between_members_as_percent_of_their_mean_size": 40.0}}}, {"quantity": "the classical barrier to capturing an electron, in eV, where the level is in the gap and the curves give one under 2.5", "methods_and_checks": ["DFT, in supercells of 120 to 224 sites, with the screened hybrid HSE06, r²SCAN with 1/ε∞ of exact exchange (DD-r²SCAN), the middle-range hybrid HISS and plain r²SCAN. Each has its own band edges and its own curves, along the line between the two charges' minima. A small v is a vacancy. These missed their lab check: half of 16 in HSE06 were 0.12 to 2.3 eV where the measured activation energy is under 0.09, so a high one doesn't show that the real capture is slow."], "members": [{"member": "(+1/0)", "note": "HSE06's is 1.3 to 2.0, by where the extension begins. DD-r²SCAN's and r²SCAN's rest on an extended curve."}, {"member": "(0/-1)", "note": "DD-r²SCAN's rests on an extended curve.", "HSE06": 0.0, "DD-r²SCAN": 0.01, "HISS": 0.01, "r²SCAN": 0.08}]}]}